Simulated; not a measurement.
{"formula": "PbSi7P10", "space_group": "P1", "property": "relaxed structure and formation energy", "method": {"name": "r²SCAN", "program": "dft", "known_error": "On compounds other than oxides and halides in our tests, it missed measured formation enthalpies by 0.06 eV per atom and volumes by 1.6% on average. Its competing phases and elements may have used any of our builds. Put on one zero, their energies agreed within 0.13 meV per atom in nine of ten, but about one magnetic run in fifty ended in another state."}, "notes": ["A learned potential took the relaxation's first steps, and DFT finished it. No distortion of lower symmetry was looked for, except any that an order of spins or orbitals brings, so the crystal may be unstable against one.", "The values with spin–orbit coupling rest on a further run, with no atom moved. All the others leave it out.", "The hull is built from a list of measured and predicted phases of these elements, in the same method. Most of those were relaxed by a learned potential and then loosely by DFT, which in a few left the potential's cell as it was.", "Without spin–orbit coupling, which lowers free atoms of Tl, Pb, Bi and Po, the cohesive energy is too high.", "A label such as Si1 counts that element's sites, in the structure's order.", "The formation energy is relative to fcc Pb, diamond Si and black P (measured enthalpies usually start from red P or else from white P, which lies higher).", "Our list of phases has no other structure of this formula, so none was compared."], "caution": "Some of these results are doubtful; see the notes after them.", "values": {"formation_energy_eV_per_atom": -0.173, "energy_above_hull_meV_per_atom": 0, "cohesive_energy_eV_per_atom": 4.03, "band_gap_eV": 1.41, "gap_is_direct": false, "least_direct_gap_eV": 1.52, "density_g_per_cm3": 3.2, "volume_Å3_per_atom": 20.57, "magnetic_order": "none", "formation_energy_with_spin_orbit_eV_per_atom": -0.166, "band_gap_with_spin_orbit_eV": 1.38, "least_direct_gap_with_spin_orbit_eV": 1.5, "dimensions_of_bonding": 3, "is_polar": true, "nearest_neighbours_Å": {"Si–P": 2.22, "Pb–P": 2.78}, "neighbours": {"Pb": "3 P (1 at 2.78, 1 at 2.81 and 1 at 2.95 Å) [distorted PbP₃ trigonal pyramid; 1 more P at 3.49 Å]", "Si1, Si2, Si3, Si4, Si5, Si6 and Si7": "4 P at 2.22 to 2.30 Å [SiP₄ tetrahedron, angles 100 to 119°]", "P1, P2, P3, P4, P5, P8 and P9": "3 Si at 2.24 to 2.30 Å", "P6 and P7": "2 Si at 2.22 to 2.23 Å (103 to 105° apart) and 1 Pb at 2.78 to 2.81 Å", "P10": "3 Si (1 at 2.25, 1 at 2.26 and 1 at 2.30 Å) and 1 Pb at 2.95 Å"}, "shortest_distances_of_other_pairs_Å": {"Si–Si": 3.48, "Pb–Si": 3.7}, "lowest_mixture_of_other_formulas": [{"formula": "SiP", "space_group": "Cmc2_1", "share_of_atoms": 0.518, "formation_energy_eV_per_atom": -0.182, "structure_is_from": "the Materials Project"}, {"formula": "SiP2", "space_group": "Pbam", "share_of_atoms": 0.389, "formation_energy_eV_per_atom": -0.158, "structure_is_from": "the Materials Project"}, {"formula": "Pb3P2", "space_group": "R-3m", "share_of_atoms": 0.093, "formation_energy_eV_per_atom": -0.045, "structure_is_from": "Alexandria"}], "energy_above_that_mixture_meV_per_atom": -14}, "structure": {"cell": {"a": 6.238, "b": 8.131, "c": 8.136, "alpha": 107.46, "beta": 105.02, "gamma": 97.63}, "sites": [["Pb", "1a", 0.0066, -0.0009, 0.0017], ["Si", "1a", 0.1321, 0.526, 0.154], ["Si", "1a", 0.2312, 0.3498, 0.5211], ["Si", "1a", 0.4939, 0.7934, 0.5978], ["Si", "1a", 0.5903, 0.6052, 0.9711], ["Si", "1a", 0.6753, 0.4408, 0.3354], ["Si", "1a", 0.7605, 0.2369, 0.6839], ["Si", "1a", 0.935, 0.8809, 0.404], ["P", "1a", 0.0743, 0.1536, 0.6298], ["P", "1a", 0.2512, 0.8077, 0.3442], ["P", "1a", 0.3232, 0.6235, 0.7299], ["P", "1a", 0.4117, 0.406, 0.0688], ["P", "1a", 0.5065, 0.2354, 0.4255], ["P", "1a", 0.6035, 0.0632, 0.8079], ["P", "1a", 0.6901, 0.8857, 0.1539], ["P", "1a", 0.8107, 0.7117, 0.5517], ["P", "1a", 0.8885, 0.5195, 0.8915], ["P", "1a", 0.9724, 0.3314, 0.2594]], "relaxed_in": "r²SCAN", "before_relaxation": {"source": "a guess, made by putting other elements into another crystal's structure, and relaxing or resizing it with learned potentials", "space_group": "P1", "cell": {"a": 6.25, "b": 8.161, "c": 8.163, "alpha": 107.56, "beta": 105.08, "gamma": 97.69}, "sites": [["Pb", "1a", 0, 0, 0], ["Si", "1a", 0.1323, 0.5259, 0.1554], ["Si", "1a", 0.233, 0.3507, 0.522], ["Si", "1a", 0.4938, 0.7936, 0.5969], ["Si", "1a", 0.5897, 0.6028, 0.971], ["Si", "1a", 0.6778, 0.4435, 0.3368], ["Si", "1a", 0.7597, 0.2372, 0.6818], ["Si", "1a", 0.9329, 0.8808, 0.4024], ["P", "1a", 0.0722, 0.1535, 0.6272], ["P", "1a", 0.2495, 0.8075, 0.3444], ["P", "1a", 0.3267, 0.6235, 0.7299], ["P", "1a", 0.4113, 0.406, 0.0708], ["P", "1a", 0.5073, 0.2376, 0.4244], ["P", "1a", 0.6049, 0.0641, 0.8067], ["P", "1a", 0.6888, 0.8842, 0.1519], ["P", "1a", 0.8124, 0.7148, 0.5534], ["P", "1a", 0.8885, 0.5183, 0.8922], ["P", "1a", 0.9729, 0.3321, 0.2613]]}}, "notes_on_the_results": {"notes": ["Through its 3 P, Pb shares corners with 7 Si. Through its 4 P, each Si shares corners with 1 Pb and 7 to 8 Si (Si–P–Si 102 to 111°).", "The relaxed crystal is itself among the listed phases, one built by analogy with a form of BaSi₇P₁₀.", "No moments survive from a start with parallel spins.", "The band gap is indirect, from a point near k = (0.03, −0.01, 0.27) to the zone-boundary point k = (0, 0.5, 0). The least direct gap lies at the zone-boundary point k = (0.5, 0.5, −0.5). Here k is in the reciprocal axes of the conventional cell.", "Spin–orbit coupling narrows the gap in r²SCAN little, if at all. In our tests on such compounds of Pb, Bi or Po, that gap was typically 20 to 30% narrower than HSE06's, which may itself be too wide."]}, "run_times": {"relaxation_and_ground_state": ["The learned potential PET-MAD, first guess at the structure, which DFT may not use (18 atoms): 12 s on 4 vCPUs (AMD EPYC).", "r²SCAN single point, 2 runs (18 atoms): 14 s (36 k-points, spin-polarised) and 16 s (120 k-points) on 16 vCPUs (Intel Xeon).", "r²SCAN single point (18 atoms, 20 k-points): 14 s on 4 vCPUs (Intel Xeon).", "r²SCAN relaxation (18 atoms, 36 k-points, 5 steps): 24 s on 16 vCPUs (AMD EPYC).", "r²SCAN single point with band energies, 5 runs (18 atoms, 36 k-points): from 14 s (bands at 15 k-points) to 18 s (bands at 144 k-points) on 16 vCPUs (Intel Xeon), summing to 82 s.", "r²SCAN+SOC single point with band energies (18 atoms, 20 k-points, bands at 14 k-points): 23 s on 16 vCPUs (Intel Xeon).", "Together these used 44 vCPU-minutes."]}}